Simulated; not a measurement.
{"formula": "ScInF4", "space_group": "C2/c", "property": "band gap under pressure", "method": {"name": "r²SCAN, from cells of slightly less and more volume with the shape and atoms relaxed, at 0 K", "program": "dft", "known_error": "In our tests of r²SCAN on nine mostly stiff crystals without moments, the gap's dE/d ln V was on average 1.0 eV from the measured one and its dE/dP 7 meV per GPa, though a soft crystal's error per GPa can be many times that."}, "notes": ["The remaining notes are on the crystal's structure and ground state.", "The gap of a halide in r²SCAN is typically 25 to 35% too narrow, by our tests."], "values": {"gap_slope_with_pressure_meV_per_GPa": -164, "gap_slope_with_log_volume_eV": 4.26, "least_direct_gap_slope_with_log_volume_eV": 4.26, "hydrostatic_bulk_modulus_GPa": 26.0}, "structure": {"cell": {"a": 13.426, "b": 5.235, "c": 5.733, "beta": 106.05}, "sites": [["Sc", "4c", 0.25, 0.25, 0], ["In", "4e", 0, 0.2521, 0.25], ["F", "8f", 0.1078, 0.1024, 0.9403], ["F", "8f", 0.2084, 0.4564, 0.6865]], "relaxed_in": "r²SCAN", "starting_structure": "a calculated one from the Alexandria database"}, "ground_state": {"method": "r²SCAN", "program": "dft", "energy_above_hull_meV_per_atom": 16, "band_gap_eV": 2.98, "magnetic_order": "none"}, "notes_on_the_results": {"notes": ["With 2% less and more volume (steps of 0.02 in ln V), and the shape and atoms relaxed, the pressure changes by +0.54 and −0.50 GPa, which is a bulk modulus of 26.0 GPa. Each 1% of volume changes a by 0.26%, b by 0.38% and c by 0.29%, and the angles too.", "The r²SCAN gap changes by −86 meV when squeezed and by +85 meV when stretched, so dE/d ln V is 4.26 eV and dE/dP is −163.6 meV per GPa.", "The gap stays direct, so the least direct gap has nearly the same slope."]}, "run_times": {"this_property": ["r²SCAN relaxation in a fixed cell, 9 runs (12 atoms, 243 k-points): from 10 s (2 steps) to 21 s (4 steps) on 16 vCPUs (AMD EPYC), summing to 2.2 min.", "r²SCAN single point with band energies, 3 runs (12 atoms, 48 k-points, bands at 51 k-points): 13 to 14 s each on 4 vCPUs (AMD EPYC), summing to 40 s.", "Together these used 38 vCPU-minutes."]}}